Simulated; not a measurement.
{"formula": "Mg2SiO4", "space_group": "Imma", "property": "dielectric response", "method": {"name": "r²SCAN perturbation theory, at 0 K", "program": "dft", "known_error": "In our tests against measurements, in r²SCAN, electronic permittivities of main-group and closed-shell compounds were typically 4% too high (65 crystals), and static ones under 20 were 4% off (85, mostly measured at room temperature)."}, "notes": ["The indices and the reflectance, at normal incidence, hold well below the gap and above the vibrations, and the polarisability is by Clausius and Mossotti's relation. A single permittivity is a mean over directions, and the single index and the reflectance follow from the mean electronic permittivity. The principal indices are listed lowest first, and the birefringence is their spread.", "Tensors have x along a and y in the plane of a and b, and a Born tensor is that of the atom at its site's listed position, with a row for each direction of the field. An element's sites are numbered in the structure's order.", "The listed frequencies are harmonic, at Γ and transverse, with each degenerate set given once. Stability away from Γ wasn't calculated.", "The remaining notes are on the crystal's structure and ground state.", "The measured crystal that matches it was made under high pressure, and may be only metastable at normal pressure.", "A real form can lie above another if it is made at high pressure or temperature. DFT can also misrank two forms, as r²SCAN puts rutile above anatase, and hcp Co above bcc.", "The gap in r²SCAN is typically 20 to 30% too narrow, by our tests."], "structure": {"cell": {"a": 5.701, "b": 11.438, "c": 8.249}, "sites": [["Mg", "4a", 0, 0, 0], ["Mg", "4e", 0, 0.25, 0.029], ["Mg", "8g", 0.25, 0.6276, 0.25], ["Si", "8h", 0, 0.1198, 0.3831], ["O", "4e", 0, 0.25, 0.2829], ["O", "4e", 0, 0.25, 0.7826], ["O", "8h", 0, 0.0098, 0.2553], ["O", "16j", 0.239, 0.1227, 0.4926]], "relaxed_in": "r²SCAN", "starting_structure": "a measured one from the Crystallography Open Database"}, "values": {"static_permittivity": 7.63, "electronic_permittivity": 2.87, "ionic_permittivity": 4.75, "refractive_index": 1.7, "principal_refractive_indices": [1.69, 1.691, 1.705], "birefringence": 0.015, "reflectance_below_the_gap": 0.067, "electronic_polarisability_Å3_per_formula_unit": 6.17, "static_permittivity_tensor": [[7.35, 0, 0], [0, 7.63, 0], [0, 0, 7.9]], "electronic_permittivity_tensor": [[2.86, 0, 0], [0, 2.91, 0], [0, 0, 2.86]], "born_charges_e": [{"site": "Mg1", "mean": 2.14, "tensor": [[2.25, 0, 0], [0, 1.99, 0.16], [0, 0.15, 2.16]]}, {"site": "Mg2", "mean": 2.1, "tensor": [[2.26, 0, 0], [0, 1.98, 0], [0, 0, 2.06]]}, {"site": "Mg3", "mean": 2.06, "tensor": [[1.95, 0, -0.13], [0, 2.13, 0], [-0.08, 0, 2.1]]}, {"site": "Si", "mean": 3.17, "tensor": [[3.16, 0, 0], [0, 3.37, -0.07], [0, 0.13, 2.98]]}, {"site": "O1", "mean": -1.84, "tensor": [[-1.24, 0, 0], [0, -2.58, 0], [0, 0, -1.68]]}, {"site": "O2", "mean": -1.88, "tensor": [[-1.92, 0, 0], [0, -1.98, 0], [0, 0, -1.75]]}, {"site": "O3", "mean": -1.84, "tensor": [[-1.55, 0, 0], [0, -2.07, -0.43], [0, -0.45, -1.91]]}, {"site": "O4", "mean": -1.82, "tensor": [[-2.12, -0.05, -0.36], [-0.01, -1.57, 0.06], [-0.35, -0.01, -1.78]]}], "infrared_active_frequencies_cm-1": [191, 212, 261, 265, 288, 293, 296, 316, 326, 342, 354, 359, 360, 372, 407, 418, 425, 456, 462, 469, 487, 501, 516, 528, 543, 550, 581, 595, 699, 788, 839, 873, 906, 910, 945], "permittivity_that_each_adds": [0.02, 0.03, 0.12, 0.05, 0.02, 0.0, 0.07, 0.09, 0.13, 0.72, 0.3, 0.26, 0.17, 0.06, 0.45, 0.04, 0.04, 0.11, 0.64, 0.33, 0.08, 0.0, 0.01, 0.19, 0.03, 0.0, 0.1, 0.07, 0.02, 0.18, 0.0, 0.0, 0.16, 0.22, 0.05], "other_optical_frequencies_cm-1": [206, 216, 225, 234, 258, 265, 276, 279, 280, 289, 296, 299, 329, 346, 358, 362, 369, 371, 373, 389, 391, 401, 404, 427, 428, 450, 455, 463, 492, 493, 524, 555, 559, 581, 587, 615, 619, 720, 781, 836, 886, 888, 908, 909, 916, 931], "highest_polar_longitudinal_frequency_cm-1": 1042}, "measured": ["Measured on Mg2SiO4 (spinel, Fd-3m): highest zone-centre phonon 837 cm⁻¹ (powder, micro-Raman).", "Measured: refractive index 1.702 (β, polycrystal, at 589 nm, mean index, very fine-grained pseudo-isotropic sample).", "Measured: refractive index 1.702 (beta, mean index of birefringent phase).", "Measured on Mg2SiO4 (forsterite, Pnma): size of the birefringence 0.035 (at 589 nm, gamma minus alpha).", "Measured on Mg2SiO4 (Pnma): static permittivity 6.22.", "Measured on Mg2SiO4 (forsterite, orthorhombic, Pnma): static permittivity 6.2.", "Measured on Mg2SiO4 (forsterite, Pnma): static permittivity 6 (at 1 MHz, substrate ceramic)."], "ground_state": {"method": "r²SCAN", "program": "dft", "energy_above_hull_meV_per_atom": 38, "magnetic_order": "none"}, "notes_on_the_results": {"notes": ["Of the 4.75 that the ions add to the mean permittivity, 0.72 comes from the vibration at 342 cm⁻¹ (kinetic energy 56% Mg and 38% O), 0.64 from that at 462 cm⁻¹ (50% O, 37% Mg and 13% Si) and 0.45 from that at 407 cm⁻¹ (60% O and 39% Mg). The lowest vibration that adds 0.1 or more is at 261 cm⁻¹ (58% O and 37% Mg), and adds 0.12. The polar vibrations' mean frequency, weighted by what each adds and taken over inverse squares, is 406 cm⁻¹.", "The lowest optical vibration's kinetic energy is 84% Mg and 15% O, and the highest one's 60% O and 39% Si.", "The structure's symmetry forbids piezoelectricity.", "The remaining notes are on the crystal's structure and ground state.", "The crystal lies 38 meV per atom above another structure of this formula, a measured one (COD 9014297) in space group Pnma."]}, "run_times": {"this_property": ["r²SCAN DFPT Γ-point phonons, permittivity and Born charges with their ground state (28 atoms, 32 k-points, 64-point k-mesh for the field's response in a reduced basis): 8.0 min on 16 vCPUs (Intel Xeon)."]}}